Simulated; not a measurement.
{"formula": "Li3P7", "space_group": "P2_12_12_1", "property": "point defect", "of": {"defect": "C on P's site", "site": ["P", "4a", 0.0334, 0.9298, 0.2343]}, "method": {"name": "r²SCAN supercell at one k-point, searched from several starting structures in PBEsol, corrected for its size, and set against HSE06's band edges", "program": "VASP 6.6.1, with our DFT code for the band edges and the permittivity, and pydefect 0.10.1 for the correction", "known_error": "Twenty-four acceptors' levels were 0.26 eV from measured ones on average, and mostly too deep, and localised holes were up to 0.8 eV too deep; formation energies were 0.5 eV off for Schottky and Frenkel pairs, nearly all in halides, and a like calculation of neutral oxygen vacancies was 0.8 eV off."}, "notes": ["The remaining notes are on the crystal's structure and ground state.", "The gap in r²SCAN is typically 20 to 30% too narrow, by our tests."], "caution": "Some of these results are doubtful; see the notes after them.", "values": {"host_band_gap_eV": 2.54, "stable_charges": [1, 0, -1], "transition_levels": [{"charges": "+1/0", "above_valence_band_eV": 0.47, "below_conduction_band_eV": 2.07}, {"charges": "0/-1", "above_valence_band_eV": 0.63, "below_conduction_band_eV": 1.91, "kind": "hole localised at the defect"}], "formation_energy_with_fermi_level_at_valence_band_top_eV": {"+1": 2.11, "0": 2.58, "-1": 3.2}, "formation_energy_with_fermi_level_in_mid_gap_eV": 1.93, "growth_for_these_energies": {"favours_the_defect": "most", "chemical_potentials_from_elements_at_0_K_eV": {"C": 0.0, "P": -0.08}, "in_equilibrium_with": ["elemental C", "solid LiP₂ (structure by analogy)", "solid Li₃P₁₁ from OQMD"]}, "unpaired_electrons": {"+1": 0, "0": 1, "-1": 0}}, "structure": {"cell": {"a": 7.625, "b": 9.831, "c": 10.536}, "sites": [["Li", "4a", 0.0703, 0.0255, 0.0147], ["Li", "4a", 0.0977, 0.801, 0.8093], ["Li", "4a", 0.1508, 0.6929, 0.3161], ["P", "4a", 0.0334, 0.9298, 0.2343], ["P", "4a", 0.0339, 0.9436, 0.566], ["P", "4a", 0.0945, 0.6334, 0.0048], ["P", "4a", 0.1265, 0.2816, 0.0046], ["P", "4a", 0.1366, 0.0483, 0.3882], ["P", "4a", 0.1841, 0.4287, 0.6178], ["P", "4a", 0.218, 0.3747, 0.1805]], "relaxed_in": "r²SCAN", "starting_structure": "a calculated one from the Materials Project"}, "ground_state": {"method": "r²SCAN", "program": "our DFT code", "energy_above_hull_meV_per_atom": 3, "magnetic_order": "none"}, "notes_on_the_results": {"notes": ["Charges from +1 to −1 were calculated, in a supercell of 80 atoms whose images lie 12.4 Å apart. There, at one mean-value k-point, away from Γ, VASP relaxed twelve defect structures with PBEsol, and then, with r²SCAN, the best at each charge that the defect held. A relaxation stops, often at its first step in the second functional, once it is predicted to gain under 4 meV more in the first or 8 meV in the second, and that gain is counted. One that runs out of steps may have up to 50 meV left. The size correction (after Kumagai and Oba) uses a static permittivity of 9.1 to 10.4 by axis. Of three sites it is on the one that is lowest at a charge of −1, by 0.05 and 0.08 eV in PBEsol. Its other charges were started only there, and on another site its levels may differ. Of the seven sites that P has, only three were calculated.", "Aligned by the mean electrostatic potential, HSE06's valence-band top lies 0.27 eV below r²SCAN's, and its conduction-band bottom 0.18 eV above r²SCAN's, whose gap is 2.08 eV with the supercell's settings. Unless it is said below, a deep level stays put while those edges move, so its depth changes by that edge's shift.", "At the level (0/−1) the hole is localised on a pair of P that were 3.32 Å apart. Its energy is taken from the orbital that it empties, in the distorted cell with that orbital filled, since r²SCAN would spread it out, and moves with the valence-band top from r²SCAN to HSE06. In our tests holes that spread this far over their neighbours came out 0.2 to 0.3 eV too deep in a cell of the usual size.", "At a charge of −1, it has 2 P at 1.73 to 1.78 Å and 1 Li at 2.11 Å, where P had 2 P at 2.15 to 2.18 Å and 1 Li at 2.51 Å, and lies 0.3 Å off the site. At a charge of +1, it has 3 P at 1.84 to 1.90 Å and 2 Li at 2.23 to 2.26 Å, where P had 2 P at 2.15 to 2.18 Å and 1 Li at 2.51 Å, and lies 0.8 Å off the site, and one Li atom has moved 1.1 Å towards the defect's site. At a charge of 0 the defect has the localised hole. It is shared by two P, which close from 3.32 to 3.11 Å and hold 40% and 16% of its orbital.", "These energies put the crystal 3 meV per atom above its competing phases of other formulas, which is within the functional's error, so it is taken as level with them, which narrows the chemical potentials' range or fixes them.", "The following capture's numbers are only for information, and aren't settled, since the carrier is loosely trapped, and in GaN such a one's emission came out 0.8 eV too low. At a charge of 0 the defect can capture an electron from the conduction-band bottom, which frees 1.91 eV. The atoms then move, by 2.6 amu^½ Å in mass-weighted distance, and give 0.40 eV to phonons, so the emission peaks at 1.51 eV. Of that relaxation, 0.09 eV is the correction for the cell's size, mostly for the ions' polarisation beyond it. The motion and its forces are only those within the cell. By the forces that set off that motion, the phonons' mean energy is 35 meV, and so the Huang–Rhys factor is 11. That makes the band 0.28 eV wide at half its height in the cold, and 0.36 eV at 300 K. The two states' parabolas cross 1.4 eV up, which is the classical barrier to capture without light. Any error in HSE06's gap passes into these energies.", "The charge 0 is stable by only 0.08 eV, which is within this method's error, so it may not be stable at all. Only the nearest neighbours are listed, so longer bonds may be left out. HSE06 often makes so wide a gap too narrow, by a few tenths of an eV or, in the widest, by over 2 eV, so levels may lie further from one edge or both than is given, and one just inside the true gap may be missed. The edges' error also passes into the formation energies of charged states, and of those with a shallow or localised carrier."]}, "run_times": {"this_property": ["Our DFT code, r²SCAN single point (40 atoms, 3×3×3 k-mesh): 8 s on 16 vCPUs (AMD EPYC).", "Our DFT code, HSE06 single point with band energies (40 atoms, 3×3×3 k-mesh, bands at 3 k-points): 4.7 min on 32 vCPUs (AMD EPYC).", "Our DFT code, r²SCAN single point with band energies (40 atoms, 36 k-points, bands at 4 k-points): 13 s on 16 vCPUs (AMD EPYC).", "Our DFT code, r²SCAN DFPT Γ-point phonons, permittivity and Born charges with their ground state (40 atoms, 24 k-points, further k-points of its own for the field's response): 3.8 min on 16 vCPUs (AMD EPYC).", "pydefect, finite-size charge corrections, 28 runs: 2 to 5 s each on 4 vCPUs (AMD EPYC), summing to 81 s.", "Its runs, timed or not, include those on the perfect crystal, and any on an element, but not those behind its hull of competing phases."]}}